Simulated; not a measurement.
{"material": "amorphous Zr₆₇Ta₃₃ oxide", "nominal_atomic_percent": {"O": 68.4, "Ta": 10.43, "Zr": 21.17}, "how_its_cells_were_made": "The learned potential PET-MAD-S 1.6 cooled 6 melts of about 99 atoms (starting temperature 4300 to 4500 K) at 95 to 98 K/ps, with its pressure corrected to DFT's, to 45% of their starting temperature, and then to 300 K in a few ps. VASP, in r²SCAN+rVV10 without spin, then relaxed each glass's atoms and volume at 0 K. Springs kept the hot anions from pairing. So fast a quench leaves more disorder than a real glass has, and the composition may really crystallise or unmix.", "cell": "Number 4 of 6. One cell's values scatter about the glass's.", "atoms_in_the_cell": {"O": 67, "Ta": 10, "Zr": 21}, "structure": {"method": "A learned potential's quench, last relaxed in r²SCAN+rVV10 by our DFT code.", "cubic_cell_side_angstrom": 10.607, "positions_angstrom": {"O": [[0.43, 2.06, 4.34], [10.45, 7.83, 2.08], [4.51, 5.83, 7.67], [3.13, 1.67, 3.63], [6.43, 1.13, 8.5], [8.91, 3.89, 5.21], [4.72, 2.88, 0.31], [6.41, 3.39, 2.81], [6.75, 4.72, 0.19], [9.9, 7.73, 7.9], [8.56, 8.56, 3.92], [9.67, 0.9, 9.14], [1.98, 6.74, 3.03], [6.1, 6.2, 3.18], [5.62, 7.11, 9.94], [7.39, 6.1, 8.18], [8.36, 3.66, 9.1], [5.0, 7.71, 5.16], [4.33, 4.8, 5.07], [1.35, 4.38, 9.29], [4.1, 3.42, 8.67], [4.19, 7.6, 1.96], [5.69, 1.09, 2.23], [9.75, 10.06, 6.88], [8.73, 5.69, 2.65], [1.56, 6.89, 10.34], [7.4, 7.16, 1.0], [10.55, 10.13, 4.41], [0.14, 5.0, 1.5], [1.16, 8.2, 5.73], [6.95, 5.55, 5.74], [4.21, 4.84, 2.38], [8.5, 0.18, 2.08], [0.86, 9.68, 0.13], [2.45, 9.56, 2.73], [3.73, 5.38, 10.48], [7.4, 2.13, 0.28], [5.76, 9.96, 0.01], [8.79, 8.81, 10.33], [0.83, 1.03, 2.02], [3.3, 8.84, 10.57], [7.73, 0.48, 5.16], [10.17, 3.01, 0.28], [2.49, 10.55, 5.51], [8.44, 2.16, 6.97], [0.36, 2.28, 6.87], [4.78, 10.16, 3.97], [7.53, 8.23, 6.08], [3.43, 0.64, 0.97], [8.9, 3.07, 2.49], [9.3, 6.11, 10.01], [3.55, 2.32, 6.4], [2.39, 3.24, 1.38], [4.44, 8.48, 7.87], [10.09, 6.34, 4.9], [1.5, 9.86, 8.32], [0.94, 4.44, 3.77], [3.81, 0.23, 8.79], [6.5, 9.05, 2.53], [6.93, 8.68, 8.44], [2.07, 4.68, 6.58], [10.1, 4.75, 7.48], [6.23, 3.39, 7.31], [1.79, 1.9, 9.65], [2.14, 7.12, 7.91], [5.45, 10.57, 6.46], [5.69, 2.14, 5.04]], "Ta": [[0.09, 6.13, 3.09], [4.1, 0.96, 5.18], [7.49, 1.74, 2.03], [6.69, 1.54, 6.53], [2.39, 0.14, 10.1], [2.86, 3.63, 10.15], [1.45, 0.31, 3.6], [3.83, 4.21, 6.78], [5.53, 10.03, 8.82], [7.65, 7.32, 9.71]], "Zr": [[2.48, 8.94, 6.89], [9.74, 1.05, 5.7], [9.74, 8.32, 5.67], [8.07, 4.45, 7.08], [4.07, 6.36, 3.79], [10.13, 9.64, 8.96], [6.62, 9.23, 4.56], [8.47, 8.75, 1.91], [0.43, 6.24, 8.72], [0.38, 3.96, 5.67], [4.65, 9.75, 1.83], [10.3, 2.7, 8.87], [0.46, 3.02, 2.25], [8.86, 4.5, 0.61], [7.46, 4.79, 3.87], [5.51, 6.04, 1.17], [6.22, 3.12, 9.5], [4.37, 2.78, 2.27], [1.84, 8.06, 1.35], [6.03, 7.14, 6.92], [3.57, 7.07, 9.35]]}}, "density": {"method": "The volume that VASP's r²SCAN+rVV10 gave after the learned potential's quench.", "known_error": "It was 4% from the measured density (root mean square) in 45 oxide glasses and dense films.", "g_per_cm3": 6.68}, "thermal_conductivity": {"method": "Calculated by the harmonic theory of Allen and Feldman, in r²SCAN+rVV10 without spin, by our plane-wave PAW DFT code. That relaxed the cell's atoms again at its volume, to 0.003 eV/Å, and found its force constants by perturbation theory, at 500 eV and Γ. They were interpolated to 4×4×4 wavevectors, with the long-ranged forces of the Born charges. A mode's diffusivity sums its couplings to the others by the heat flux, and we gave that sum's delta function a Gaussian's standard deviation of 1.2 meV, which is four spacings of the lower half of the modes. The modes have Bose–Einstein statistics, and the structure is frozen at every temperature. Anharmonicity, the long free paths of sound waves, any electrons' heat and a film's interfaces are left out.", "known_error": "It usually reads low, and it failed its check on films. For about 55 bulk oxide glasses at room temperature, it gave a median 0.8 of the measured value, and 0.65 to 1.1 for eight in ten. About a quarter of those were measured as diffusivities, which we multiplied by our own heat capacities. For 19 oxide and nitride films the median was 0.8 too, but that range was 0.5 to 1.6, and it predicted the changes between one laboratory's films no better than assuming none. In–Zn and In–Ga–Zn oxides read 0.45 to 0.75, and no oxide of Hf or Zr could be checked. Other temperatures are nearly unchecked, and the cold values can be much lower still, as Si₃N₄'s was at 100 K.", "at_300_k_w_per_m_k": 0.951, "along_x_y_and_z_at_300_k_w_per_m_k": [0.939, 0.916, 0.998], "by_temperature_w_per_m_k": {"100 K": 0.449, "150 K": 0.64, "200 K": 0.781, "250 K": 0.88, "300 K": 0.951, "400 K": 1.04, "500 K": 1.09, "600 K": 1.12}}, "dielectric_response": {"method": "Perturbation theory in r²SCAN+rVV10 by our DFT code, on a shifted 2×2×2 mesh, with the ions' part from the harmonic modes at Γ. One soft mode can dominate that part in a cell.", "known_error": "These weren't themselves checked against measurements. In 356 oxide cells both constants were a median 2% above those of a method in VASP, whose static constant erred by about 25% against measured oxides. That one was 1.6 to 1.8 times too high for five of nine films with much La or Zr, and only 0.4 to 0.6 of the four highest measured constants, those of Nb₂O₅, SrTa₂O₆, LaLuO₃ and a bismuth borate.", "electronic_dielectric_constant": 4.85, "static_dielectric_constant": 25.2, "mean_born_charges_e": {"O": -2.61, "Ta": 6.06, "Zr": 5.43}}, "run_times": ["r²SCAN+rVV10 relaxation, perturbation theory with a field and Allen–Feldman sums in our DFT code (98 atoms): 535 s on 16 vCPUs (AMD EPYC)."]}